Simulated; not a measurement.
{"formula": "Ta5Nb5Ir2", "space_group": "C2/m", "property": "electric field gradients and quadrupole couplings", "method": {"name": "r²SCAN", "program": "dft", "known_error": "These runs use's own PAW data, which differ from the ground state's."}, "notes": ["The gradients are for atoms at rest. Vzz is the tensor's principal value of largest size. A coupling is the size of eQVzz/h, for the isotope's tabulated quadrupole moment Q (Stone, IAEA, INDC(NDS)-0833, 2021). A site's number counts its element's sites in the structure's order.", "Spin–orbit coupling is left out, which can move the gradients at and beside Ta and Ir. In our tests it moved some heavy elements' by next to nothing, and Bi's in Bi₂Se₃ by over half."], "values": {"sites": {"Ta1": {"Vzz_1e21_V_per_m2": -29.7, "asymmetry": 0.13, "isotope": "181Ta", "quadrupole_coupling_size_MHz": 2276, "highest_NQR_line_MHz": 487}, "Ta2": {"Vzz_1e21_V_per_m2": -5.09, "asymmetry": 0.71, "isotope": "181Ta", "quadrupole_coupling_size_MHz": 391, "highest_NQR_line_MHz": 79.2}, "Ta3": {"Vzz_1e21_V_per_m2": 15.0, "asymmetry": 0.29, "isotope": "181Ta", "quadrupole_coupling_size_MHz": 1147, "highest_NQR_line_MHz": 244}, "Nb1": {"Vzz_1e21_V_per_m2": 11.4, "asymmetry": 0.39, "isotope": "93Nb", "quadrupole_coupling_size_MHz": 88.2, "highest_NQR_line_MHz": 14.5}, "Nb2": {"Vzz_1e21_V_per_m2": 3.12, "asymmetry": 0.28, "isotope": "93Nb", "quadrupole_coupling_size_MHz": 24.1, "highest_NQR_line_MHz": 4.0}, "Nb3": {"Vzz_1e21_V_per_m2": -1.8, "asymmetry": 0.67, "isotope": "93Nb", "quadrupole_coupling_size_MHz": 13.9, "highest_NQR_line_MHz": 2.23}, "Ir": {"Vzz_1e21_V_per_m2": -12.7, "asymmetry": 0.22, "Vzz_axis": "at 56° to its shortest bond (to Nb)", "isotope": "191Ir", "quadrupole_coupling_size_MHz": 251, "highest_NQR_line_MHz": 126}}}, "structure": {"cell": {"a": 13.839, "b": 4.596, "c": 7.994, "beta": 125.47}, "sites": [["Ta", "2a", 0, 0, 0], ["Ta", "4i", 0.0858, 0, 0.4202], ["Ta", "4i", 0.1662, 0, 0.8371], ["Nb", "2d", 0, 0.5, 0.5], ["Nb", "4i", 0.2499, 0, 0.2566], ["Nb", "4i", 0.4177, 0, 0.0865], ["Ir", "4i", 0.3335, 0, 0.6683]], "relaxed_in": "r²SCAN", "starting_structure": "a calculated one from the Alexandria database"}, "ground_state": {"method": "r²SCAN", "program": "dft", "energy_above_hull_meV_per_atom": 79, "magnetic_order": "none"}, "notes_on_the_results": {"notes": ["By Löwdin's projections in the DFT code, Ir's d orbitals hold 7.84 electrons, and dxy + dx²−y² − (dxz + dyz)/2 − dz² is +0.02, with z along the axis of Vzz. These counts move charge from anions to cations, so they compare only between sites with like neighbours, and to about 0.03 electron. A positive imbalance makes Vzz more positive, but uneven p orbitals, which aren't counted, often outweigh it.", "The gradient at Ir is less sure than the known error says.", "At Ta1, Ta2, Ta3, Nb1, Nb2 and Nb3, a coarser mesh of k-points may change the gradient by up to a quarter, or by 0.04 × 10²¹ V/m² where it is small."]}, "run_times": {"this_property": ["r²SCAN single point with electric field gradients (12 atoms, 864 k-points): 8.2 min on 4 vCPUs (Intel Xeon).", "r²SCAN single point with electric field gradients on a coarser k-mesh as a check (12 atoms, 480 k-points): 3.0 min on 4 vCPUs (Intel Xeon).", "r²SCAN single point (12 atoms, 480 k-points): 22 s on 16 vCPUs (Intel Xeon).", "Together these used 51 vCPU-minutes."]}}